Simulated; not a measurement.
{"formula": "La8Mg3Co2", "space_group": "C2/m", "property": "relaxed structure and formation energy", "method": {"name": "r²SCAN", "program": "dft", "known_error": "On alloys and other crystals with few anions or none in our tests, it missed measured formation enthalpies by 0.05 eV per atom and volumes by 1.5% on average. Its competing phases and elements may have used any of our builds. Put on one zero, their energies agreed within 0.13 meV per atom in nine of ten, but about one magnetic run in fifty ended in another state."}, "notes": ["A learned potential took the relaxation's first steps, and DFT finished it. No distortion of lower symmetry was looked for, except any that an order of spins or orbitals brings, so the crystal may be unstable against one.", "The hull is built from a list of measured and predicted phases of these elements, in the same method. Most of those were relaxed by a learned potential and then loosely by DFT, which in a few left the potential's cell as it was.", "In our tests the cohesive energies of 22 transition metals missed by 0.4 eV per atom on average, and a compound carries its elements' errors in proportion.", "The states at the Fermi level are averaged over about 0.1 eV.", "A label such as La1 counts that element's sites, in the structure's order.", "The formation energy is relative to double hcp La, hcp Mg and ferromagnetic fcc Co (lower in r²SCAN than its usual form).", "Our list of phases has no other structure of this formula, so none was compared.", "r²SCAN puts the magnetic metals Cr, Fe and Co too low in energy beside many of their compounds, so one that has been made can seem unstable, most of all where that element is among its competing phases. In our tests, the formation energies of CoSb, Co₂P, Zr₂Co, HfCo₂, FeGe, FeSi and Cr₃Si lay about 0.1 to 0.2 eV per atom above measured ones, but those of Pt's alloys with Cr or Fe (CrPt₃, FePt, FePt₃ and Fe₃Pt) lay about as far below."], "values": {"formation_energy_eV_per_atom": 0.002, "energy_above_hull_meV_per_atom": 90, "cohesive_energy_eV_per_atom": 3.54, "band_gap_eV": 0.0, "states_at_fermi_level_per_eV_per_atom": 0.84, "unenhanced_sommerfeld_coefficient_mJ_per_K2_per_mol_of_atoms": 1.98, "density_g_per_cm3": 5.61, "volume_Å3_per_atom": 29.63, "magnetic_order": "none", "dimensions_of_bonding": 3, "is_polar": false, "nearest_neighbours_Å": {"La–Co": 2.33, "Mg–Mg": 3.14}, "neighbours": {"La1": "2 Co at 2.51 and 2.97 Å (93° apart), 9 La at 3.52 to 3.98 Å and 4 Mg (1 at 3.64, 1 at 3.90 and 2 at 4.02 Å)", "La2": "2 Co at 2.33 and 3.23 Å, 9 La (2 at 3.23 and 7 at 3.64 to 4.04 Å) and 2 Mg at 3.69 Å", "La3": "3 Co (1 at 3.04, 1 at 3.71 and 1 at 3.86 Å), 9 La at 3.23 to 3.98 Å and 2 Mg at 3.45 and 3.62 Å", "Mg1": "4 Mg at 3.14 Å and 4 La (2 at 3.64 and 2 at 3.90 Å)", "Mg2": "2 Mg at 3.14 Å and 6 La (2 at 3.45, 2 at 3.62 and 2 at 3.69 Å)", "Co": "8 La (2 at 2.33 to 2.51, 4 at 2.97 to 3.23 and 2 at 3.71 Å, the nearest two 174° apart)"}, "shortest_distances_of_other_pairs_Å": {"Co–Co": 3.98}, "lowest_mixture_of_other_formulas": [{"formula": "LaMg", "space_group": "Pm-3m", "share_of_atoms": 0.462, "formation_energy_eV_per_atom": -0.125, "structure_is_from": "the Materials Project"}, {"formula": "La4Co", "space_group": "I4_1/amd", "share_of_atoms": 0.385, "formation_energy_eV_per_atom": -0.05, "structure_is_from": "Alexandria"}, {"formula": "LaCo", "space_group": "P6_3/mmc", "share_of_atoms": 0.154, "formation_energy_eV_per_atom": -0.07, "structure_is_from": "our own calculations"}], "energy_above_that_mixture_meV_per_atom": 90}, "structure": {"cell": {"a": 17.653, "b": 11.259, "c": 3.979, "beta": 103.05}, "sites": [["La", "4i", 0.1858, 0, 0.6226], ["La", "4i", 0.4049, 0, 0.6063], ["La", "8j", 0.1667, 0.2627, 0.1291], ["Mg", "2a", 0, 0, 0], ["Mg", "4h", 0, 0.2154, 0.5], ["Co", "4i", 0.2946, 0, 0.1534]], "relaxed_in": "r²SCAN", "before_relaxation": {"source": "a calculated one from the Alexandria database", "space_group": "C2/m", "cell": {"a": 17.641, "b": 11.308, "c": 3.957, "beta": 102.54}, "sites": [["La", "4i", 0.1835, 0, 0.6086], ["La", "4i", 0.4075, 0, 0.6172], ["La", "8j", 0.1661, 0.2647, 0.1239], ["Mg", "2a", 0, 0, 0], ["Mg", "4h", 0, 0.2191, 0.5], ["Co", "4i", 0.2927, 0, 0.145]]}}, "notes_on_the_results": {"notes": ["No lower state came from starting with parallel or opposed spins."]}, "run_times": {"relaxation_and_ground_state": ["The learned potential PET-OMat, first guess at the structure, which DFT may not use (13 atoms): 18 s on 4 vCPUs (AMD EPYC).", "r²SCAN single point (13 atoms, 24 k-points, spin-polarised): 80 s on 4 vCPUs (Intel Xeon).", "r²SCAN single point, 11 runs: from 8 s (13 atoms, 120 k-points, light settings) to 1.8 min (13 atoms, 128 k-points, spin-polarised, light settings) on 16 vCPUs, summing to 5.3 min.", "r²SCAN relaxation (13 atoms, 120 k-points, 6 steps): 22 s on 16 vCPUs (AMD EPYC).", "r²SCAN single point with band energies (13 atoms, 128 k-points, bands at 185 k-points): 22 s on 16 vCPUs (AMD EPYC).", "Together these used 1.7 vCPU-hours."]}}